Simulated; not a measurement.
{"formula": "C14H4N2O8Zn2", "space_group": "P4_2/mnm", "property": "effective masses", "method": {"name": "r²SCAN+rVV10 without spin–orbit coupling or phonons, as the bare bands' conductivity masses, averaged over each edge's carriers at 300 K", "program": "The DFT code and BoltzTraP2 26.3.1"}, "notes": ["A carrier's mass is the harmonic mean over directions.", "The distance to the next band is the least at one k-point, among the states within 0.1 eV of the edge.", "A density-of-states mass gives the effective density of states at 300 K, and can lie under the conductivity mass where a band isn't parabolic.", "Values are capped at 50 mₑ. A heavier mass is only rough, and the interpolation's noise can make it far too light.", "Coordinates of k are in the reciprocal axes of the conventional cell.", "The remaining notes are on the crystal's structure and ground state.", "The gap in r²SCAN+rVV10 is typically 20 to 30% too narrow, by our tests."], "caution": "Some of these results are doubtful; see the notes after them.", "structure": {"cell": {"a": 7.07, "c": 19.797}, "sites": [["Zn", "4e", 0, 0, 0.2222], ["C", "4e", 0, 0, 0.4626], ["C", "8j", 0.1152, 0.1152, 0.356], ["C", "8j", 0.1198, 0.1198, 0.4259], ["C", "8j", 0.2355, 0.2355, 0.3103], ["O", "8j", 0.2147, 0.2147, 0.2481], ["O", "8j", 0.3482, 0.3482, 0.3393], ["N", "4e", 0, 0, 0.3229], ["H", "8j", 0.2171, 0.2171, 0.4495]], "relaxed_in": "r²SCAN+rVV10", "starting_structure": "a measured one from the Crystallography Open Database"}, "values": {"electron_mass_mₑ": 42, "electron_masses_by_direction_mₑ": {"in the ab plane": 28, "along c": "over 50"}, "electron_density_of_states_mass_mₑ": 14, "effective_density_of_conduction_states_at_300_K_per_cm3": 1.3e+21, "conduction_bottom_at": "M", "distance_to_the_next_conduction_band_eV": 0.0, "hole_mass_mₑ": 11, "hole_masses_by_direction_mₑ": {"in the ab plane": 8.8, "along c": 25}, "hole_density_of_states_mass_mₑ": 14, "effective_density_of_valence_states_at_300_K_per_cm3": 1.3e+21, "valence_top_at": "near k = (0.28, 0, 0.08)", "distance_to_the_next_valence_band_eV": 0.0}, "ground_state": {"method": "r²SCAN+rVV10", "program": "dft", "energy_above_hull_meV_per_atom": 201, "magnetic_order": "none"}, "notes_on_the_results": {"notes": ["Electrons, whose edge lies at M: 27.8 mₑ in the ab plane and over 42000 along c, with a harmonic mean of 41.7. Their density-of-states mass, with all bands and valleys, is 14.0 mₑ. Two bands meet at the edge, to within 5 meV."], "on_the_method": {"known_error": "We have no test on bands as narrow as its electrons' and holes', whose masses depend strongly on the functional, and whose real carriers often hop as small polarons."}}, "run_times": {"this_property": ["r²SCAN+rVV10 single point with band energies, 6 runs (60 atoms, 16 k-points): from 13 s (bands at 2 k-points) to 3.5 min (bands at 320 k-points) on 16 vCPUs (AMD EPYC), summing to 8.5 min.", "BoltzTraP2, band interpolation and Boltzmann transport (60 atoms, 6 bands, 121 irreducible k-points): 4 s on 4 vCPUs (AMD EPYC).", "Together these used 2.3 vCPU-hours."]}}